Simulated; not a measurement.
{"formula": "KNdP4O12", "space_group": "P2_1", "property": "band gap", "method": {"name": "HSE06, without phonons or spin–orbit coupling", "program": "our DFT code"}, "notes": ["Real 4f levels can lie within the gap, and absorb light below it.", "Coordinates of k are in the reciprocal axes of the conventional cell.", "The remaining notes are on the crystal's structure and ground state.", "Nd is calculated as trivalent, with its 4f electrons held in the core, so their moment and levels are left out. Its PAW file is pslibrary's, regenerated with an added f projector that was set by agreement with VASP."], "structure": {"cell": {"a": 7.301, "b": 8.473, "c": 8.022, "beta": 91.95}, "sites": [["K", "2a", 0.2305, 0.0117, 0.2798], ["Nd", "2a", 0.2649, 0.6967, 0.7572], ["P", "2a", 0.0659, 0.0732, 0.901], ["P", "2a", 0.121, 0.4435, 0.3973], ["P", "2a", 0.3979, 0.2755, 0.8963], ["P", "2a", 0.501, 0.5486, 0.3803], ["O", "2a", 0.0365, 0.2896, 0.3501], ["O", "2a", 0.0424, 0.5793, 0.2753], ["O", "2a", 0.0648, 0.604, 0.9641], ["O", "2a", 0.1099, 0.501, 0.5716], ["O", "2a", 0.1841, 0.9316, 0.9258], ["O", "2a", 0.1871, 0.228, 0.874], ["O", "2a", 0.331, 0.9488, 0.6127], ["O", "2a", 0.3298, 0.4353, 0.3448], ["O", "2a", 0.4162, 0.4356, 0.823], ["O", "2a", 0.4622, 0.2458, 0.0718], ["O", "2a", 0.4696, 0.6499, 0.5285], ["O", "2a", 0.4914, 0.652, 0.2144]], "relaxed_in": "r²SCAN", "starting_structure": "a measured one from the Crystallography Open Database"}, "values": {"band_gap_eV": 7.4, "gap_type": "indirect, but nearly direct", "valence_top_at": "zone-boundary point k = (0.5, 0, −0.5)", "conduction_bottom_at": "Γ", "least_direct_gap_eV": 7.42, "least_direct_gap_at": "Γ"}, "ground_state": {"method": "r²SCAN", "program": "our DFT code", "energy_above_hull_meV_per_atom": 0, "band_gap_eV": 6.23, "magnetic_order_without_4f_moments": "none"}, "notes_on_the_results": {"on_the_method": {"known_error": "In our tests on 19 crystals other than halides to which it gave over 6 eV, HSE06 missed the measured gap, mostly an edge of absorption, by 0.65 eV on average, and was usually too narrow."}}, "run_times": {"this_property": ["Our DFT code, HSE06 single point with band energies (36 atoms, 16 k-points, bands at 4 k-points): 5.7 min on 16 vCPUs (AMD EPYC)."]}}